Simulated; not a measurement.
{"formula": "Y2ZrIr3", "space_group": "P6_3/mmc", "property": "relaxed structure and formation energy", "method": {"name": "r²SCAN", "program": "dft", "known_error": "On alloys and other crystals with few anions or none in our tests, it missed measured formation enthalpies by 0.05 eV per atom and volumes by 1.5% on average. Its competing phases and elements may have used any of our builds. Put on one zero, their energies agreed within 0.13 meV per atom in nine of ten, but about one magnetic run in fifty ended in another state."}, "notes": ["A learned potential took the relaxation's first steps, and DFT finished it. No distortion of lower symmetry was looked for, except any that an order of spins or orbitals brings, so the crystal may be unstable against one.", "The values with spin–orbit coupling rest on a further run, with no atom moved. All the others leave it out.", "The hull is built from a list of measured and predicted phases of these elements, in the same method. Most of those were relaxed by a learned potential and then loosely by DFT, which in a few left the potential's cell as it was.", "In our tests the cohesive energies of 22 transition metals missed by 0.4 eV per atom on average, and a compound carries its elements' errors in proportion.", "The states at the Fermi level are averaged over about 0.1 eV.", "The formation energy is relative to hcp Y (ferromagnetic in r²SCAN, unlike the real metal; the moments lower that metal by about 40 meV per Y atom), ω-Zr (lower in r²SCAN than its usual form) and fcc Ir.", "Our list of phases has no other structure of this formula, so none was compared."], "structure": {"cell": {"a": 5.705, "c": 8.268}, "sites": [["Y", "4f", "1/3", "2/3", 0.0613], ["Zr", "2a", 0, 0, 0], ["Ir", "6h", 0.825, 0.65, 0.25]], "relaxed_in": "r²SCAN", "before_relaxation": {"source": "a guess, made by putting other elements into another crystal's structure, and relaxing or resizing it with learned potentials", "space_group": "P6_3/mmc", "cell": {"a": 5.734, "c": 8.202}, "sites": [["Y", "4f", "1/3", "2/3", 0.0631], ["Zr", "2a", 0, 0, 0], ["Ir", "6h", 0.8232, 0.6464, 0.25]]}}, "values": {"formation_energy_eV_per_atom": -0.922, "energy_above_hull_meV_per_atom": 0, "cohesive_energy_eV_per_atom": 6.81, "band_gap_eV": 0.0, "states_at_fermi_level_per_eV_per_atom": 0.48, "unenhanced_sommerfeld_coefficient_mJ_per_K2_per_mol_of_atoms": 1.13, "density_g_per_cm3": 12.05, "volume_Å3_per_atom": 19.42, "magnetic_order": "none", "formation_energy_with_spin_orbit_eV_per_atom": -0.916, "band_gap_with_spin_orbit_eV": 0.0, "states_at_fermi_level_with_spin_orbit_per_eV_per_atom": 0.49, "dimensions_of_bonding": 3, "is_polar": false, "nearest_neighbours_Å": {"Zr–Ir": 2.7, "Y–Ir": 3.01}, "neighbours": {"Y": "9 Ir (3 at 3.01 and 6 at 3.25 Å), 4 Y (1 at 3.12 and 3 at 3.45 Å) and 3 Zr at 3.33 Å", "Zr": "6 Ir at 2.70 Å and 6 Y at 3.33 Å [icosahedron]", "Ir": "2 Zr at 2.70 Å, 4 Ir (2 at 2.71 and 2 at 3.00 Å) and 6 Y (2 at 3.01 and 4 at 3.25 Å) [icosahedron]"}, "lowest_mixture_of_other_formulas": [{"formula": "Y4Ir3", "space_group": "R-3m", "share_of_atoms": 0.467, "formation_energy_eV_per_atom": -0.859, "structure_is_from": "Alexandria"}, {"formula": "ZrIr", "space_group": "Cmcm", "share_of_atoms": 0.333, "formation_energy_eV_per_atom": -0.972, "structure_is_from": "the Materials Project"}, {"formula": "YIr2", "space_group": "Fd-3m", "share_of_atoms": 0.2, "formation_energy_eV_per_atom": -0.872, "structure_is_from": "the Materials Project"}], "energy_above_that_mixture_meV_per_atom": -22}, "notes_on_the_results": {"notes": ["The relaxed crystal is itself among the listed phases, one built by analogy with a form of Y₂MnIr₃.", "No lower state came from starting with parallel spins."]}, "run_times": {"relaxation_and_ground_state": ["The learned potential PET-MAD, first guess at the structure, which DFT may not use (12 atoms): 8 s on 4 vCPUs (AMD EPYC).", "r²SCAN single point, 5 runs (12 atoms): from 12 s (180 k-points, light settings) to 24 s (486 k-points) on 4 vCPUs (AMD EPYC), summing to 90 s.", "r²SCAN relaxation (12 atoms, 245 k-points, 6 steps): 11 s on 16 vCPUs (AMD EPYC).", "r²SCAN single point with band energies (12 atoms, 245 k-points, bands at 95 k-points): 9 s on 16 vCPUs (AMD EPYC).", "r²SCAN single point with density of states (12 atoms, 100 k-points, 800-point k-mesh for the density of states): 28 s on 4 vCPUs (AMD EPYC).", "r²SCAN+SOC single point with density of states (12 atoms, 100 k-points, 800-point k-mesh for the density of states): 22 s on 16 vCPUs (AMD EPYC).", "Together these used 20 vCPU-minutes."]}}